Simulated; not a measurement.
{"formula": "MgRuCuZn", "space_group": "Pmmm", "property": "optical response and colour of a metal", "method": {"name": "r²SCAN", "program": "dft", "known_error": "In our tests on 21 metals, its reflectance near 633 nm missed the measured one by 4 percentage points in the median, but by 19 to 28 in copper, TiN and AuAl₂, and in an earlier test by 38 in VN."}, "notes": ["The spectrum is that of independent particles, without local fields or spin–orbit coupling. The free electrons' damping isn't calculated, but taken as 0.1 eV. The transitions between bands are smeared by 0.1 eV, and their lifetimes, which would smooth peaks and dips, are left out.", "A reflectance is a flat surface's at normal incidence, and the colour is that of its mirror reflection in daylight. They and ε are means over polarisations. The film is free-standing and has that mean ε, and the sunlight is AM1.5G. The sphere is far smaller than the wavelength, and a value for a range is a mean over photon energy. The dip is the lowest clear local minimum from 390 to 750 nm, and its place is only rough.", "r²SCAN puts the filled d bands of Cu too high, so any transitions from them begin too low, in a true metal by some tenths of an eV.", "The lowest plasmon is taken as the first energy at which ε₁ rises through zero with an ε₂ under 2, or under 5 if that zero is sharp. The strongest peak of energy loss can lie far higher. Over 8 eV ε₁ often grazes zero, so the plasmon can be many eV wide, and another zero could have counted. Its energy hasn't been tested against measurement."], "structure": {"cell": {"a": 3.388, "b": 3.979, "c": 4.062}, "sites": [["Mg", "1a", 0, 0, 0], ["Ru", "1d", 0.5, 0, 0.5], ["Cu", "1f", 0.5, 0.5, 0], ["Zn", "1g", 0, 0.5, 0.5]], "relaxed_in": "r²SCAN", "starting_structure": "a calculated one from the Alexandria database"}, "values": {"unscreened_plasma_energy_of_free_electrons_eV": 4.67, "least_unscreened_plasma_energy_over_polarisations_eV": 3.38, "polarisation_of_plasmon_and_onset": "along c", "lowest_plasmon_eV": 15.77, "interband_onset_eV": null, "reflectance_percent": {"450 nm": 51, "550 nm": 52, "633 nm": 52, "650 nm": 52}, "permittivity_at_633_nm": {"ε1": 7.5, "ε2": 18}, "dip_in_reflectance": {"wavelength_nm": 410, "reflectance_percent": 48}, "interband_ε2": {"0.5 eV": 13, "0.75 eV": 11, "1 eV": 14, "1.25 eV": 22, "1.5 eV": 21, "2 eV": 19, "3 eV": 15, "5 eV": 7.4}, "colour_CIELAB": {"L*": 77, "a*": -1, "b*": 1, "C*": 2}, "sunlight_absorbed_by_an_opaque_piece_percent": 46, "daylight_through_a_10_nm_film_percent": 21, "width_of_hyperbolic_range_eV": 0.0, "absorption_of_a_small_sphere_in_water_um2_per_um3": {"400 to 700 nm": 15, "700 to 1350 nm": 5.2}, "mean_interband_ε2_from_800_to_2500_nm": 16}, "ground_state": {"method": "r²SCAN", "program": "dft", "energy_above_hull_meV_per_atom": 70, "magnetic_order": "none"}, "notes_on_the_results": {"notes": ["The free electrons' plasma energy is 4.67 eV (3.4 along a, 4.8 along b and 5.5 along c). The plasmon is given for light polarised along c, where the crystal conducts best. That polarisation's ε₁ first rises through zero at 1.05 eV, but with an ε₂ of 16 that is too damped to count as a plasmon. The lowest zero that is sharp, or has little loss, is the plasmon at 15.77 eV.", "Up to 8 eV, the mean ε₂ of the transitions between bands has local peaks of 23 at 1.4 eV and 23 at 2.3 eV. For light polarised along c, the ε₂ of the transitions between bands is already over 1 at 0.3 eV, the lowest energy that is looked at, so no onset is given. A clear window, in which it stays under 1 just above the plasmon, is looked for only where the plasmon lies under 5 eV.", "At 633 nm, by axis, ε is 24 + 22i along a, 2.4 + 17i along b and −3.4 + 16i along c. Depending on the polarisation, it reflects 52% along a, 49% along b and 54% along c, a contrast of 6 points by the unrounded values.", "The absorption of a small sphere of it in water has no strong, clear peak between 0.5 and 5 eV, but rises to 61 μm² per μm³ by 5 eV. The sphere's plasmon needs ε₁ near −3.5 and a small ε₂.", "From 2.32 eV to 3.74 eV, ε₁ is negative for one polarisation and positive for another, and that is the widest of several such stretches. But to count as hyperbolic it has to be larger in size than ε₂ in both, and no such range is 0.05 eV wide. Within that stretch it comes nearest at 3.08 eV, where ε is −4.5 + 21i along a, 2.2 + 13i along b and 1.2 + 12i along c."]}, "run_times": {"this_property": ["r²SCAN single point with independent-particle optics (4 atoms, 1,120 k-points, 560-point k-mesh for the optics, 53 bands, k·p interpolation between the k-points): 74 s on 4 vCPUs (Intel Xeon)."]}}